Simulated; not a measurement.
{"formula": "VMn5Ru6", "space_group": "Cmmm", "property": "magnetic moments under pressure", "method": {"name": "r²SCAN, from cells of slightly less and more volume with the shape and atoms relaxed, at 0 K", "program": "dft", "known_error": "In our tests of r²SCAN on three strongly magnetic metals, the net moment's fall with pressure was within 12% of the measured one in two of them, but three times too small in YFe₂, and in 29 crystals whose d ln m/d ln V was 1 or more, another meta-GGA found no magnetic order in half, and typically differed by a factor of two in the rest."}, "notes": ["r²SCAN can give V, Cr or Mn moments that are too large, or that the real metal lacks, and may then make it far too soft. In one test, on ten metals in which a third or more of the atoms were of those elements and had at least 1 μB, three bulk moduli were 24 to 43% below the measured ones, and the rest within 18%.", "The remaining notes are on the crystal's structure and ground state.", "r²SCAN can give a metal moments that are too large, or that the real one lacks, and can choose the wrong order.", "r²SCAN's large moments on Mn made several metals' volumes over 5% too large in our tests."], "structure": {"cell": {"a": 4.235, "b": 12.696, "c": 5.998}, "sites": [["V", "2a", 0, 0, 0], ["Mn", "2d", 0, 0, 0.5], ["Mn", "4i", 0, 0.3318, 0], ["Mn", "4j", 0, 0.3339, 0.5], ["Ru", "4l", 0, 0.5, 0.245], ["Ru", "8n", 0, 0.1649, 0.248]], "relaxed_in": "r²SCAN", "starting_structure": "a calculated one from the Alexandria database"}, "values": {"log_moment_slope_with_log_volume": 1.0, "hydrostatic_bulk_modulus_GPa": 213}, "ground_state": {"method": "r²SCAN", "program": "dft", "energy_above_hull_meV_per_atom": 0, "magnetic_order": "ferromagnetic"}, "notes_on_the_results": {"notes": ["With 2% less and more volume (steps of 0.02 in ln V), and the shape and atoms relaxed, in the same magnetic order, the pressure changes by +4.48 and −4.06 GPa, which is a bulk modulus of 213 GPa. Each 1% of volume changes a by 0.33%, b by 0.32% and c by 0.35%.", "The integral of the spin density's size, which is 1.71 μB per atom, changes by −1.98% when squeezed and by +2.01% when stretched, so d ln m/d ln V is 1.00. The net moment changes by −0.041 and +0.036 μB per formula unit."]}, "run_times": {"this_property": ["r²SCAN relaxation in a fixed cell, 6 runs (12 atoms, 540 k-points, spin-polarised): from 41 s (2 steps) to 1.9 min (4 steps) on 16 vCPUs (Intel Xeon), summing to 7.3 min."]}}